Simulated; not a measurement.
{"series": "A free film of monoclinic (P2₁/c) HfO2 with (-111) faces, 6 layers of cations thick, at its crystal's own lattice, with both faces ended alike, doped with 1 × (1 Ti for Hf) in the cell", "what_changes": "the ending", "about": "These values are gathered from the members' own records, and the series may have further members that aren't given here. A pair of members is compared in the methods that have both. The methods disagree on it if two put it in opposite orders, each by more than any stated margin, and it's otherwise too close to tell if one is within that margin. Signs are counted likewise. A percentage is null where the mean size is within the margin. Agreement between methods doesn't show that they're right.", "quantities": [{"quantity": "the segregation energy from the middle to the top layer, in eV for each atom of the first-named dopant", "methods_and_checks": ["Single points, in VASP unless another code is named, on r²SCAN+rVV10 structures that the learned potential PET-MAD searched, at 0 K with static nuclei. One-shot HSE06 is HSE06's energy and levels on r²SCAN+rVV10's orbitals, without self-consistency. Each member is in the lowest form that was found to keep its phase and its dopants' depth, and their sites in those needn't be alike. r²SCAN+rVV10's segregation energies, against 4 estimated from annealed surfaces (Y in ZrO2 and Al2O3, Ca in MgO and Mg in Al2O3): 143% off on average (our mark is 50%), and 3 are too large in size; 4 of 4 have the right sign. This missed our marks. Their trends across dopants, and the solution energies, are unchecked. A search with twice the effort, from another seed, found a lower form, by over 0.05 eV a cell, in 3 of 35 of the dopants' depths that keep their phase. The largest gain was 1.05 eV a cell, or 70% of their mean solution energy."], "members": [{"member": "bare", "r²SCAN+rVV10": -0.275, "r²SCAN": -0.258, "PBEsol": -0.242, "LDA": -0.243, "one-shot HSE06": -0.274}, {"member": "2 × (H2O taken up) on each face", "r²SCAN+rVV10": -0.155, "r²SCAN": -0.14, "PBEsol": -0.133, "LDA": -0.128, "one-shot HSE06": -0.119}], "agreement": {"margin": 0.03, "all methods": {"on_each_member's_sign": {"agree": 2, "disagree": 0}, "on_each_pair's_order": {"agree": 1, "disagree": 0}}, "r²SCAN against r²SCAN+rVV10": {"on_each_member's_sign": {"agree": 2, "disagree": 0}, "on_each_pair's_order": {"agree": 1, "disagree": 0}, "mean_difference": 0.016, "mean_absolute_difference_as_percent_of_the_mean_size": 7.4, "mean_absolute_difference_in_changes_between_members_as_percent_of_their_mean_size": 1.7}, "PBEsol against r²SCAN+rVV10": {"on_each_member's_sign": {"agree": 2, "disagree": 0}, "on_each_pair's_order": {"agree": 1, "disagree": 0}, "mean_difference": 0.0275, "mean_absolute_difference_as_percent_of_the_mean_size": 12.8, "mean_absolute_difference_in_changes_between_members_as_percent_of_their_mean_size": 9.2}, "LDA against r²SCAN+rVV10": {"on_each_member's_sign": {"agree": 2, "disagree": 0}, "on_each_pair's_order": {"agree": 1, "disagree": 0}, "mean_difference": 0.0295, "mean_absolute_difference_as_percent_of_the_mean_size": 13.7, "mean_absolute_difference_in_changes_between_members_as_percent_of_their_mean_size": 4.2}, "one-shot HSE06 against r²SCAN+rVV10": {"on_each_member's_sign": {"agree": 2, "disagree": 0}, "on_each_pair's_order": {"agree": 1, "disagree": 0}, "mean_difference": 0.0185, "mean_absolute_difference_as_percent_of_the_mean_size": 8.6, "mean_absolute_difference_in_changes_between_members_as_percent_of_their_mean_size": 29.2}}}, {"quantity": "the segregation energy from the middle to the second layer, in eV for each atom of the first-named dopant", "methods_and_checks": ["Single points, in VASP unless another code is named, on r²SCAN+rVV10 structures that the learned potential PET-MAD searched, at 0 K with static nuclei. One-shot HSE06 is HSE06's energy and levels on r²SCAN+rVV10's orbitals, without self-consistency. Each member is in the lowest form that was found to keep its phase and its dopants' depth, and their sites in those needn't be alike. r²SCAN+rVV10's segregation energies, against 4 estimated from annealed surfaces (Y in ZrO2 and Al2O3, Ca in MgO and Mg in Al2O3): 143% off on average (our mark is 50%), and 3 are too large in size; 4 of 4 have the right sign. This missed our marks. Their trends across dopants, and the solution energies, are unchecked. A search with twice the effort, from another seed, found a lower form, by over 0.05 eV a cell, in 3 of 35 of the dopants' depths that keep their phase. The largest gain was 1.05 eV a cell, or 70% of their mean solution energy."], "members": [{"member": "bare", "r²SCAN+rVV10": 0.008, "r²SCAN": 0.025, "PBEsol": 0.017, "LDA": -0.003, "one-shot HSE06": 0.035}, {"member": "2 × (H2O taken up) on each face", "r²SCAN+rVV10": -0.017, "r²SCAN": -0.003, "PBEsol": -0.004, "LDA": -0.025, "one-shot HSE06": 0.001}], "agreement": {"margin": 0.03, "all methods": {"on_each_member's_sign": {"agree": 0, "disagree": 0, "too_close_to_tell": 2}, "on_each_pair's_order": {"agree": 0, "disagree": 0, "too_close_to_tell": 1}}, "r²SCAN against r²SCAN+rVV10": {"on_each_member's_sign": {"agree": 0, "disagree": 0, "too_close_to_tell": 2}, "on_each_pair's_order": {"agree": 0, "disagree": 0, "too_close_to_tell": 1}, "mean_difference": 0.0155, "mean_absolute_difference_as_percent_of_the_mean_size": null, "mean_absolute_difference_in_changes_between_members_as_percent_of_their_mean_size": null}, "PBEsol against r²SCAN+rVV10": {"on_each_member's_sign": {"agree": 0, "disagree": 0, "too_close_to_tell": 2}, "on_each_pair's_order": {"agree": 0, "disagree": 0, "too_close_to_tell": 1}, "mean_difference": 0.011, "mean_absolute_difference_as_percent_of_the_mean_size": null, "mean_absolute_difference_in_changes_between_members_as_percent_of_their_mean_size": null}, "LDA against r²SCAN+rVV10": {"on_each_member's_sign": {"agree": 0, "disagree": 0, "too_close_to_tell": 2}, "on_each_pair's_order": {"agree": 0, "disagree": 0, "too_close_to_tell": 1}, "mean_difference": -0.0095, "mean_absolute_difference_as_percent_of_the_mean_size": null, "mean_absolute_difference_in_changes_between_members_as_percent_of_their_mean_size": null}, "one-shot HSE06 against r²SCAN+rVV10": {"on_each_member's_sign": {"agree": 0, "disagree": 0, "too_close_to_tell": 2}, "on_each_pair's_order": {"agree": 0, "disagree": 0, "too_close_to_tell": 1}, "mean_difference": 0.0225, "mean_absolute_difference_as_percent_of_the_mean_size": null, "mean_absolute_difference_in_changes_between_members_as_percent_of_their_mean_size": null}}}, {"quantity": "the segregation energy from the second to the top layer, in eV for each atom of the first-named dopant", "methods_and_checks": ["Single points, in VASP unless another code is named, on r²SCAN+rVV10 structures that the learned potential PET-MAD searched, at 0 K with static nuclei. One-shot HSE06 is HSE06's energy and levels on r²SCAN+rVV10's orbitals, without self-consistency. Each member is in the lowest form that was found to keep its phase and its dopants' depth, and their sites in those needn't be alike. r²SCAN+rVV10's segregation energies, against 4 estimated from annealed surfaces (Y in ZrO2 and Al2O3, Ca in MgO and Mg in Al2O3): 143% off on average (our mark is 50%), and 3 are too large in size; 4 of 4 have the right sign. This missed our marks. Their trends across dopants, and the solution energies, are unchecked. A search with twice the effort, from another seed, found a lower form, by over 0.05 eV a cell, in 3 of 35 of the dopants' depths that keep their phase. The largest gain was 1.05 eV a cell, or 70% of their mean solution energy."], "members": [{"member": "bare", "r²SCAN+rVV10": -0.283, "r²SCAN": -0.283, "PBEsol": -0.259, "LDA": -0.239, "one-shot HSE06": -0.308}, {"member": "2 × (H2O taken up) on each face", "r²SCAN+rVV10": -0.138, "r²SCAN": -0.137, "PBEsol": -0.129, "LDA": -0.103, "one-shot HSE06": -0.121}], "agreement": {"margin": 0.03, "all methods": {"on_each_member's_sign": {"agree": 2, "disagree": 0}, "on_each_pair's_order": {"agree": 1, "disagree": 0}}, "r²SCAN against r²SCAN+rVV10": {"on_each_member's_sign": {"agree": 2, "disagree": 0}, "on_each_pair's_order": {"agree": 1, "disagree": 0}, "mean_difference": 0.0005, "mean_absolute_difference_as_percent_of_the_mean_size": 0.2, "mean_absolute_difference_in_changes_between_members_as_percent_of_their_mean_size": 0.7}, "PBEsol against r²SCAN+rVV10": {"on_each_member's_sign": {"agree": 2, "disagree": 0}, "on_each_pair's_order": {"agree": 1, "disagree": 0}, "mean_difference": 0.0165, "mean_absolute_difference_as_percent_of_the_mean_size": 7.8, "mean_absolute_difference_in_changes_between_members_as_percent_of_their_mean_size": 10.3}, "LDA against r²SCAN+rVV10": {"on_each_member's_sign": {"agree": 2, "disagree": 0}, "on_each_pair's_order": {"agree": 1, "disagree": 0}, "mean_difference": 0.0395, "mean_absolute_difference_as_percent_of_the_mean_size": 18.8, "mean_absolute_difference_in_changes_between_members_as_percent_of_their_mean_size": 6.2}, "one-shot HSE06 against r²SCAN+rVV10": {"on_each_member's_sign": {"agree": 2, "disagree": 0}, "on_each_pair's_order": {"agree": 1, "disagree": 0}, "mean_difference": -0.004, "mean_absolute_difference_as_percent_of_the_mean_size": 10.0, "mean_absolute_difference_in_changes_between_members_as_percent_of_their_mean_size": 29.0}}}, {"quantity": "the solution energy in the middle, against the dopants' and the host's own compounds, in eV for each atom of the first-named dopant", "methods_and_checks": ["Single points, in VASP unless another code is named, on r²SCAN+rVV10 structures that the learned potential PET-MAD searched, at 0 K with static nuclei. One-shot HSE06 is HSE06's energy and levels on r²SCAN+rVV10's orbitals, without self-consistency. Each member is in the lowest form that was found to keep its phase and its dopants' depth, and their sites in those needn't be alike. r²SCAN+rVV10's segregation energies, against 4 estimated from annealed surfaces (Y in ZrO2 and Al2O3, Ca in MgO and Mg in Al2O3): 143% off on average (our mark is 50%), and 3 are too large in size; 4 of 4 have the right sign. This missed our marks. Their trends across dopants, and the solution energies, are unchecked. A search with twice the effort, from another seed, found a lower form, by over 0.05 eV a cell, in 3 of 35 of the dopants' depths that keep their phase. The largest gain was 1.05 eV a cell, or 70% of their mean solution energy."], "members": [{"member": "bare", "r²SCAN+rVV10": 0.326, "r²SCAN": 0.314, "PBEsol": 0.28, "LDA": 0.34, "one-shot HSE06": 0.372}, {"member": "2 × (H2O taken up) on each face", "r²SCAN+rVV10": 0.325, "r²SCAN": 0.317, "PBEsol": 0.279, "LDA": 0.338, "one-shot HSE06": 0.383}], "agreement": {"margin": 0.03, "all methods": {"on_each_member's_sign": {"agree": 2, "disagree": 0}, "on_each_pair's_order": {"agree": 0, "disagree": 0, "too_close_to_tell": 1}}, "r²SCAN against r²SCAN+rVV10": {"on_each_member's_sign": {"agree": 2, "disagree": 0}, "on_each_pair's_order": {"agree": 0, "disagree": 0, "too_close_to_tell": 1}, "mean_difference": -0.01, "mean_absolute_difference_as_percent_of_the_mean_size": 3.1, "mean_absolute_difference_in_changes_between_members_as_percent_of_their_mean_size": null}, "PBEsol against r²SCAN+rVV10": {"on_each_member's_sign": {"agree": 2, "disagree": 0}, "on_each_pair's_order": {"agree": 0, "disagree": 0, "too_close_to_tell": 1}, "mean_difference": -0.046, "mean_absolute_difference_as_percent_of_the_mean_size": 14.1, "mean_absolute_difference_in_changes_between_members_as_percent_of_their_mean_size": null}, "LDA against r²SCAN+rVV10": {"on_each_member's_sign": {"agree": 2, "disagree": 0}, "on_each_pair's_order": {"agree": 0, "disagree": 0, "too_close_to_tell": 1}, "mean_difference": 0.0135, "mean_absolute_difference_as_percent_of_the_mean_size": 4.1, "mean_absolute_difference_in_changes_between_members_as_percent_of_their_mean_size": null}, "one-shot HSE06 against r²SCAN+rVV10": {"on_each_member's_sign": {"agree": 2, "disagree": 0}, "on_each_pair's_order": {"agree": 0, "disagree": 0, "too_close_to_tell": 1}, "mean_difference": 0.052, "mean_absolute_difference_as_percent_of_the_mean_size": 16.0, "mean_absolute_difference_in_changes_between_members_as_percent_of_their_mean_size": null}}}, {"quantity": "the solution energy in the top layer, against the dopants' and the host's own compounds, in eV for each atom of the first-named dopant", "methods_and_checks": ["Single points, in VASP unless another code is named, on r²SCAN+rVV10 structures that the learned potential PET-MAD searched, at 0 K with static nuclei. One-shot HSE06 is HSE06's energy and levels on r²SCAN+rVV10's orbitals, without self-consistency. Each member is in the lowest form that was found to keep its phase and its dopants' depth, and their sites in those needn't be alike. r²SCAN+rVV10's segregation energies, against 4 estimated from annealed surfaces (Y in ZrO2 and Al2O3, Ca in MgO and Mg in Al2O3): 143% off on average (our mark is 50%), and 3 are too large in size; 4 of 4 have the right sign. This missed our marks. Their trends across dopants, and the solution energies, are unchecked. A search with twice the effort, from another seed, found a lower form, by over 0.05 eV a cell, in 3 of 35 of the dopants' depths that keep their phase. The largest gain was 1.05 eV a cell, or 70% of their mean solution energy."], "members": [{"member": "bare", "r²SCAN+rVV10": 0.052, "r²SCAN": 0.056, "PBEsol": 0.038, "LDA": 0.097, "one-shot HSE06": 0.099}, {"member": "2 × (H2O taken up) on each face", "r²SCAN+rVV10": 0.17, "r²SCAN": 0.178, "PBEsol": 0.147, "LDA": 0.21, "one-shot HSE06": 0.264}], "agreement": {"margin": 0.03, "all methods": {"on_each_member's_sign": {"agree": 2, "disagree": 0}, "on_each_pair's_order": {"agree": 1, "disagree": 0}}, "r²SCAN against r²SCAN+rVV10": {"on_each_member's_sign": {"agree": 2, "disagree": 0}, "on_each_pair's_order": {"agree": 1, "disagree": 0}, "mean_difference": 0.006, "mean_absolute_difference_as_percent_of_the_mean_size": 5.4, "mean_absolute_difference_in_changes_between_members_as_percent_of_their_mean_size": 3.4}, "PBEsol against r²SCAN+rVV10": {"on_each_member's_sign": {"agree": 2, "disagree": 0}, "on_each_pair's_order": {"agree": 1, "disagree": 0}, "mean_difference": -0.0185, "mean_absolute_difference_as_percent_of_the_mean_size": 16.7, "mean_absolute_difference_in_changes_between_members_as_percent_of_their_mean_size": 7.6}, "LDA against r²SCAN+rVV10": {"on_each_member's_sign": {"agree": 2, "disagree": 0}, "on_each_pair's_order": {"agree": 1, "disagree": 0}, "mean_difference": 0.0425, "mean_absolute_difference_as_percent_of_the_mean_size": 38.3, "mean_absolute_difference_in_changes_between_members_as_percent_of_their_mean_size": 4.2}, "one-shot HSE06 against r²SCAN+rVV10": {"on_each_member's_sign": {"agree": 2, "disagree": 0}, "on_each_pair's_order": {"agree": 1, "disagree": 0}, "mean_difference": 0.0705, "mean_absolute_difference_as_percent_of_the_mean_size": 63.5, "mean_absolute_difference_in_changes_between_members_as_percent_of_their_mean_size": 39.8}}}, {"quantity": "the change in the top's vacuum level over the bottom's, with the dopants in the top layer, in eV", "methods_and_checks": [{"for": ["bare"], "about": "Single points, in VASP unless another code is named, on r²SCAN+rVV10 structures that the learned potential PET-MAD searched, at 0 K with static nuclei. One-shot HSE06 is HSE06's energy and levels on r²SCAN+rVV10's orbitals, without self-consistency. Each member is in the lowest form that was found to keep its phase and its dopants' depth, and their sites in those needn't be alike. It hasn't been checked against measurements. A search with twice the effort, from another seed, found a lower form, by over 0.05 eV a cell, in 3 of 35 of the dopants' depths that keep their phase. The largest gain was 1.05 eV a cell, or 70% of their mean solution energy. A doped film often has several nearly tied forms, and which is lowest can change the vacuum's step by 1 eV, or as much as its whole size."}, {"for": ["2 × (H2O taken up) on each face"], "about": "Single points, in VASP unless another code is named, on r²SCAN+rVV10 structures that the learned potential PET-MAD searched, at 0 K with static nuclei. One-shot HSE06 is HSE06's energy and levels on r²SCAN+rVV10's orbitals, without self-consistency. Each member is in the lowest form that was found to keep its phase and its dopants' depth, and their sites in those needn't be alike. It hasn't been checked against measurements. A search with twice the effort, from another seed, found a lower form, by over 0.05 eV a cell, in 3 of 35 of the dopants' depths that keep their phase. The largest gain was 1.05 eV a cell, or 70% of their mean solution energy. With hydrogen on the faces, the levels depend on which of several nearly tied arrangements is lowest. In 33 of our first 94 watered films with several forms, those within 0.1 eV of each other differed by over 0.5 eV in the vacuum's step, and by up to 1.9 eV, or 30% of an ionisation energy. A doped film often has several nearly tied forms, and which is lowest can change the vacuum's step by 1 eV, or as much as its whole size."}], "members": [{"member": "bare", "r²SCAN+rVV10": 0.15, "r²SCAN": 0.15, "PBEsol": 0.14, "LDA": 0.14}, {"member": "2 × (H2O taken up) on each face", "r²SCAN+rVV10": 0.15, "r²SCAN": 0.16, "PBEsol": 0.14, "LDA": 0.14}], "agreement": {"margin": 0.05, "all methods": {"on_each_member's_sign": {"agree": 2, "disagree": 0}, "on_each_pair's_order": {"agree": 0, "disagree": 0, "too_close_to_tell": 1}}, "r²SCAN against r²SCAN+rVV10": {"on_each_member's_sign": {"agree": 2, "disagree": 0}, "on_each_pair's_order": {"agree": 0, "disagree": 0, "too_close_to_tell": 1}, "mean_difference": 0.005, "mean_absolute_difference_as_percent_of_the_mean_size": 3.3, "mean_absolute_difference_in_changes_between_members_as_percent_of_their_mean_size": null}, "PBEsol against r²SCAN+rVV10": {"on_each_member's_sign": {"agree": 2, "disagree": 0}, "on_each_pair's_order": {"agree": 0, "disagree": 0, "too_close_to_tell": 1}, "mean_difference": -0.01, "mean_absolute_difference_as_percent_of_the_mean_size": 6.7, "mean_absolute_difference_in_changes_between_members_as_percent_of_their_mean_size": null}, "LDA against r²SCAN+rVV10": {"on_each_member's_sign": {"agree": 2, "disagree": 0}, "on_each_pair's_order": {"agree": 0, "disagree": 0, "too_close_to_tell": 1}, "mean_difference": -0.01, "mean_absolute_difference_as_percent_of_the_mean_size": 6.7, "mean_absolute_difference_in_changes_between_members_as_percent_of_their_mean_size": null}}}]}